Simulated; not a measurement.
{"formula": "Gd3Cu2CmO8", "space_group": "P4mm", "property": "altermagnetism and spin splitting", "method": {"name": "r²SCAN+U (U = 3 eV on Cu)", "program": "dft", "known_error": "Its classing of a given order agreed with a second analysis for all 137 antiferromagnets in our tests, so it is as sure as the calculated order and structure."}, "notes": ["These values belong to the calculated collinear order, which may well not be the real one, and another order would have others.", "The values leave out spin–orbit coupling.", "The remaining notes are on the crystal's structure and ground state.", "Nearly all the compounds of Cm from which the hull is built are copies of like elements' compounds, so a missing competing phase is likelier than usual.", "In our tests on ten oxides and oxychlorides of divalent Cu, the gap in r²SCAN with a U missed measured ones by 0.4 eV on average, and was from 1.0 too narrow to 0.4 too wide.", "r²SCAN+U can choose the wrong magnetic order, or give one to a crystal that really has none."], "structure": {"cell": {"a": 3.897, "c": 11.918}, "sites": [["Gd", "1a", 0, 0, 0], ["Gd", "1a", 0, 0, 0.2975], ["Gd", "1b", 0.5, 0.5, 0.4958], ["Cu", "1a", 0, 0, 0.6438], ["Cu", "1b", 0.5, 0.5, 0.1481], ["Cm", "1b", 0.5, 0.5, 0.7968], ["O", "2c", 0.5, 0, 0.1477], ["O", "2c", 0.5, 0, 0.3961], ["O", "2c", 0.5, 0, 0.6434], ["O", "2c", 0.5, 0, 0.9002]], "relaxed_in": "r²SCAN+U (U = 3 eV on Cu)", "starting_structure": "a guess, made by putting other elements into another crystal's structure, with its cell estimated from like compounds, by learned potentials and a fit to DFT's volumes"}, "values": {"is_altermagnet": false, "largest_spin_moment_within_a_sphere_μB": 6.85}, "ground_state": {"method": "r²SCAN+U", "program": "dft", "energy_above_hull_meV_per_atom": 7, "magnetic_order": "antiferromagnetic"}, "notes_on_the_results": {"notes": ["In the calculated order, Cu and Cm spins are opposed in half of the Cm–Cu1 pairs at 3.30 Å and in all of the Cm–Cm pairs at 3.90 Å. In the calculated order, Gd spins are opposed in all of the Gd1–Gd2 pairs at 3.55 Å and in half of the Gd2–Gd3 pairs at 3.63 Å. An element's sites are numbered as they come in the structure. The real crystal's pattern can be another.", "It isn't an altermagnet, since a translation takes one spin's atoms to the other's, which makes the two spins' bands the same at every k-point. None of the orders that were searched is one."]}}